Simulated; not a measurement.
{"formula": "MgAuF6", "space_group": "R-3", "property": "effective masses", "method": {"name": "r²SCAN without spin–orbit coupling or phonons, as the bare bands' conductivity masses, averaged over each edge's carriers at 300 K", "program": "The DFT code and BoltzTraP2 26.3.1"}, "notes": ["A carrier's mass is the harmonic mean over directions.", "The distance to the next band is the least at one k-point, among the states within 0.1 eV of the edge.", "The masses are averaged over magnetic domains.", "A density-of-states mass is that of one band with both spins which would hold as many carriers.", "Spin–orbit coupling on its heavy atoms can change the masses markedly.", "The moments are held in their order, which a real crystal may have lost at 300 K. Another order, even of nearly the same energy, can halve or double a heavy mass.", "Coordinates of k are in the reciprocal axes of the conventional cell.", "The remaining notes are on the crystal's structure and ground state.", "r²SCAN can choose the wrong magnetic order, or give one to a crystal that really has none."], "caution": "Some of these results are doubtful; see the notes after them.", "values": {"electron_mass_mₑ": 10, "electron_masses_by_direction_mₑ": {"in the ab plane": 16, "along c": 6.2}, "electron_density_of_states_mass_mₑ": 11, "effective_density_of_conduction_states_at_300_K_per_cm3": 9.6e+20, "conduction_bottom_at": "near k = (0.4, −0.28, 1.37)", "distance_to_the_next_conduction_band_of_its_spin_eV": 0.33, "distance_to_the_conduction_bottom_of_the_other_spin_eV": 0.07, "hole_mass_mₑ": 11, "hole_masses_by_direction_mₑ": {"in the ab plane": 19, "along c": 6.1}, "hole_density_of_states_mass_mₑ": 6.9, "effective_density_of_valence_states_at_300_K_per_cm3": 4.5e+20, "valence_top_at": "zone-boundary point k = (0.5, 0, 0.5)", "distance_to_the_next_valence_band_of_its_spin_eV": 1.26, "distance_to_the_valence_top_of_the_other_spin_eV": 1.04}, "structure": {"cell": {"a": 5.019, "c": 13.962}, "sites": [["Mg", "3a", 0, 0, 0], ["Au", "3b", 0, 0, 0.5], ["F", "18f", 0.0001, 0.3526, 0.7492]], "relaxed_in": "r²SCAN", "starting_structure": "a calculated one from the Alexandria database"}, "ground_state": {"method": "r²SCAN", "program": "dft", "energy_above_hull_meV_per_atom": 66, "magnetic_order": "ferromagnetic", "kind_of_order_is_decided_in_this_method": false}, "notes_on_the_results": {"notes": ["HSE06 puts the conduction bottom at zone-boundary point k = (0, 0.5, 1), so the electrons' masses may differ from these.", "The gap of these bands, 1.05 eV, is well under HSE06's, 2.47, so their edges may be other states than the real ones, or have other shapes.", "The remaining notes are on the crystal's structure and ground state.", "The magnetic order is undecided, since the lowest states are too close to rank with confidence.", "A distortion to a lower symmetry strains the crystal by up to 2.7% and shifts atoms by up to 0.08 Å, which is averaged out in the structure that is given.", "Without a U, the gap in r²SCAN of a compound with moments on an open d shell can be several times too narrow."], "on_the_method": {"known_error": "We have no test on magnets or on bands as narrow as its electrons' and holes', whose masses depend strongly on the functional, and whose real carriers often hop as small polarons."}}, "run_times": {"this_property": ["r²SCAN single point with band energies, 5 runs (8 atoms, 448 k-points, spin-polarised): from 11 s (bands at 1 k-point) to 20 s (bands at 320 k-points) on 16 vCPUs (AMD EPYC), summing to 82 s.", "BoltzTraP2, band interpolation and Boltzmann transport (8 atoms, 4 bands, 560 irreducible k-points): 7 s on 4 vCPUs (Intel Xeon).", "Together these used 22 vCPU-minutes."]}}